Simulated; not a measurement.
{"formula": "Sn2Ge2O7", "space_group": "P-1", "property": "effective masses", "method": {"name": "r²SCAN without spin–orbit coupling or phonons, as the bare bands' conductivity masses, averaged over each edge's carriers at 300 K", "program": "The DFT code and BoltzTraP2 26.3.1", "known_error": "We have no test on bands as narrow as its holes', whose masses depend strongly on the functional, and whose real carriers often hop as small polarons, while in our tests the electrons' masses of 12 semiconductors were 8% off HSE06's."}, "notes": ["A carrier's mass is the harmonic mean over directions.", "The distance to the next band is the least at one k-point, among the states within 0.1 eV of the edge.", "Coordinates of k are in the reciprocal axes of the conventional cell.", "The remaining notes are on the crystal's structure and ground state.", "The gap in r²SCAN is typically 20 to 30% too narrow, by our tests."], "values": {"electron_mass_mₑ": 1.4, "electron_masses_by_direction_mₑ": {"at 8° from [1−1−1]": 0.95, "at 6° from [110]": 1.3, "at 23° from [1−11]": 3.6}, "electron_density_of_states_mass_mₑ": 1.8, "effective_density_of_conduction_states_at_300_K_per_cm3": 6.1e+19, "conduction_bottom_at": "Γ", "distance_to_the_next_conduction_band_eV": 0.25, "hole_mass_mₑ": 12, "hole_masses_by_direction_mₑ": {"at 4° from [1−10]": 5.4, "at 24° from [110]": 26, "at 14° from c": 38}, "hole_density_of_states_mass_mₑ": 11, "effective_density_of_valence_states_at_300_K_per_cm3": 9.8e+20, "valence_top_at": "zone-boundary point k = (0.5, 0.5, 0.5)", "distance_to_the_next_valence_band_eV": 0.02}, "structure": {"cell": {"a": 6.834, "b": 6.854, "c": 13.157, "alpha": 80.64, "beta": 83.79, "gamma": 81.94}, "sites": [["Sn", "2i", 0.0761, 0.1871, 0.1388], ["Sn", "2i", 0.1417, 0.4125, 0.347], ["Sn", "2i", 0.3407, 0.259, 0.642], ["Sn", "2i", 0.4325, 0.7446, 0.1304], ["Ge", "2i", 0.064, 0.2904, 0.8728], ["Ge", "2i", 0.1432, 0.8919, 0.3693], ["Ge", "2i", 0.3527, 0.7721, 0.5761], ["Ge", "2i", 0.4402, 0.7947, 0.8014], ["O", "2i", 0.0534, 0.4753, 0.1817], ["O", "2i", 0.0439, 0.2541, 0.6334], ["O", "2i", 0.0781, 0.1284, 0.2992], ["O", "2i", 0.0977, 0.8812, 0.138], ["O", "2i", 0.1455, 0.2893, 0.9917], ["O", "2i", 0.1877, 0.9234, 0.4944], ["O", "2i", 0.2182, 0.7833, 0.8763], ["O", "2i", 0.2498, 0.5583, 0.6293], ["O", "2i", 0.2898, 0.23, 0.7979], ["O", "2i", 0.3661, 0.7669, 0.3153], ["O", "2i", 0.3899, 0.0903, 0.1443], ["O", "2i", 0.3807, 0.9309, 0.67], ["O", "2i", 0.4177, 0.2679, 0.4918], ["O", "2i", 0.4351, 0.4212, 0.2391]], "relaxed_in": "r²SCAN", "starting_structure": "a calculated one from the Materials Project"}, "ground_state": {"method": "r²SCAN", "program": "dft", "energy_above_hull_meV_per_atom": 88, "magnetic_order": "none"}, "run_times": {"this_property": ["r²SCAN single point with band energies, 5 runs (44 atoms, 18 k-points): from 39 s (bands at 50 k-points) to 2.1 min (bands at 320 k-points) on 16 vCPUs (AMD EPYC), summing to 8.2 min.", "BoltzTraP2, band interpolation and Boltzmann transport (44 atoms, 6 bands, 579 irreducible k-points): 7 s on 4 vCPUs (Intel Xeon).", "Together these used 2.2 vCPU-hours."]}}